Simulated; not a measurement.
{"material": "P4₂/mnm Ti₂N(110) on I4/mmm TiAl₃(112)", "family": "joints between two conductors", "design": {"substrate": "TiAl3", "film": "Ti2N", "fit": 1}, "method": "One abrupt interface between two stoichiometric slabs in vacuum, at 0 K, with the film strained to the substrate. Indices are on the axes of each space group's standard setting. Each crystal was relaxed beforehand in r²SCAN+rVV10 in VASP. The learned potential PET-MAD ranked its faces and endings, and with D3 chose the arrangement, and but for magnetic metals and some other magnets set the film's thinning and inner displacements and each slab's far face, which DFT holds as they are. r²SCAN+rVV10 in our DFT code (PAW, 480 eV, dipole correction) relaxed up to 6 Å on each side of the interface, and the same atoms of each slab alone, for up to three pairs of endings. The values are those of the pair with the highest work of separation less the cost of its two cuts, which is the potential's less what the bare slabs gain in DFT.", "check_against_measurements": {"summary": "The works were compared with published values for 30 pairs. The 6 pairs of solid elements, whose values rest on estimated surface energies, were 0.27 J/m² off (root mean square), but the 24 of a metal on a carbide, nitride or boride, mostly measured as liquid drops and then raised by 28% (the median by which the solid metals' calculated surface energies exceed their liquids' measured surface tensions), were 1.3 J/m² too high on average, and their differences hardly beat predicting none (1.15 against 1.26 J/m²). The work functions of 41 faces, nearly all of elements, were 0.31 eV off, and 0.11 eV too low on average. Works between other compounds, and the distance, are unchecked. About a fifth of the library was added after this comparison: most of its magnets, ordered alloys and semimetals, every crystal of over 24 atoms, and those with Pr, Nd or a noble gas.", "properties": {"work of separation": {"bar": "missed, with an error in a change of 1.18 J/m², against a bar of 0.45 and 1.44 for predicting no change", "least_change_taken_as_resolved": "1.45 J/m²"}, "contact potential": {"bar": "missed, with an error in a change of 0.41 eV, against a bar of 0.30 and 0.82 for predicting no change", "least_change_taken_as_resolved": "0.45 eV"}}}, "warnings": ["Nothing tests whether the two crystals would react, or whether this interface could be grown. Other faces, endings or oxygen contents can give very different values."], "substrate": {"formula": "TiAl3", "space_group": "I4/mmm", "lattice_lengths_A": [3.816, 3.816, 8.548], "face": "(112)", "cells_in_the_ending": 1, "outer_planes_before_relaxing": "TiAl₃, TiAl₃ at 2.3 Å", "bare_work_function_eV": 4.22}, "film": {"formula": "Ti2N", "space_group": "P4_2/mnm", "lattice_lengths_A": [4.933, 4.933, 3.024], "face": "(110)", "cells_in_the_ending": 1, "outer_planes_before_relaxing": "Ti, Ti at 0.7 Å, Ti₂N₂ at 2.1 Å", "note": "The lattice lengths are the unstrained crystal's, and the bare levels the strained film's.", "bare_work_function_eV": 3.49}, "fit": "4 cells of Ti₂N(110) on 3 of TiAl₃(112), with [1-11] along [1-31], in 81.8 Å² and 168 atoms; the film is strained by +0.2% and −3.2% in the plane and +0.9% along its normal", "values": {"work_of_separation_J_per_m2": 3.09, "shortest_distance_across_A": 2.57, "contact_potential_eV": -0.73}, "standard_errors": {}, "definitions": {"work_of_separation_J_per_m2": "The energy to part the interface into two relaxed slabs, with the film still strained.", "shortest_distance_across_A": "The shortest distance between an atom of the substrate and one of the film.", "contact_potential_eV": "The film's work function less the substrate's, on the bare faces that join."}, "search": ["the learned potential PET-MAD, with D3's dispersion, relaxed 30 placings of 3 pairs of endings, and has a work of separation of 3.58 J/m² for this one", "TiAl₃ ends, before relaxing and in one cell of its face, in TiAl₃, TiAl₃ at 2.3 Å", "Ti₂N ends, before relaxing and in one cell of its face, in Ti, Ti at 0.7 Å, Ti₂N₂ at 2.1 Å"], "other_endings": ["in the same DFT with Ti₂N ending in Ti, Ti₂N₂ at 1.4 Å, Ti at 2.8 Å, which ranks 0.19 J/m² behind: contact potential −0.55 eV and work of separation 2.89 J/m² (its joined cell's furthest atom, of Al, moved 1.70 Å; less sure, for a rearranged joined cell)", "in the same DFT with Ti₂N ending in Ti₂N₂, Ti at 1.4 Å, Ti at 2.1 Å, which ranks 0.98 J/m² behind: contact potential −1.23 eV and work of separation 2.14 J/m² (its joined cell's furthest atom, of Ti, moved 0.84 Å)"], "bonding": "shortest distance across 2.57 Å (Ti–Al, the film's atom first); contacts within 1.17 times their covalent radii and 0.7 Å of both atoms' shortest: Ti–Al 28.1 per nm² at 2.57–3.25 Å, Ti–Ti 6.1 per nm² at 2.60–3.35 Å", "structure": {"cell_A": [[5.054, 5.396, 0.0], [-10.109, 5.396, 0.0], [0.0, 0.0, 40.32]], "symbols": "Ti Al Al Al Ti Al Al Al Ti Al Al Al Ti Al Al Al Ti Al Al Al Ti Al Al Al Ti Al Al Al Ti Al Al Al Ti Al Al Al Ti Al Al Al Ti Al Al Al Ti Al Al Al Ti Al Al Al Ti Al Al Al Ti Al Al Al Ti Al Al Al Ti Al Al Al Ti Al Al Al Ti Ti N N Ti Ti Ti Ti N N Ti Ti Ti Ti N N Ti Ti Ti Ti N N Ti Ti Ti Ti N N Ti Ti Ti Ti N N Ti Ti Ti Ti N N Ti Ti Ti Ti N N Ti Ti Ti Ti N N Ti Ti Ti Ti N N Ti Ti Ti Ti N N Ti Ti Ti Ti N N Ti Ti Ti Ti N N Ti Ti Ti Ti N N Ti Ti Ti Ti N N Ti Ti Ti Ti N N Ti Ti", "substrate_atoms": 72, "positions_from_the_learned_potential_A": [[-2.14, 8.1, 7.24], [-2.33, 5.4, 7.13], [-4.74, 6.78, 7.18], [-4.74, 9.41, 7.18], [-0.73, 5.4, 9.43], [-0.69, 8.09, 9.49], [-3.24, 9.44, 9.45], [-3.25, 6.74, 9.45], [-4.32, 8.09, 11.73], [-4.32, 5.4, 11.73], [-1.79, 6.75, 11.73], [-6.85, 4.05, 11.73], [-2.88, 5.4, 14.02], [-2.88, 8.09, 14.02], [-5.41, 4.05, 14.02], [-0.35, 6.75, 14.02], [-1.42, 8.11, 16.29], [-1.39, 5.38, 16.31], [-3.97, 6.74, 16.23], [-3.96, 9.43, 16.23], [-5.04, 5.46, 18.56], [-4.97, 8.09, 18.46], [-7.58, 4.2, 18.42], [-2.54, 6.77, 18.36], [-7.2, 8.1, 7.24], [-7.39, 5.4, 7.13], [0.32, 1.39, 7.18], [0.32, 4.01, 7.18], [-5.78, 5.4, 9.43], [-5.75, 8.09, 9.49], [1.81, 4.05, 9.45], [-8.3, 6.74, 9.45], [0.73, 2.7, 11.73], [-9.38, 5.4, 11.73], [-6.85, 6.75, 11.73], [3.26, 4.05, 11.73], [-7.93, 5.4, 14.02], [2.17, 2.7, 14.02], [-5.41, 9.44, 14.02], [-5.41, 6.75, 14.02], [-6.49, 8.11, 16.24], [-6.44, 5.4, 16.25], [1.11, 1.3, 16.22], [1.08, 4.07, 16.28], [-5.09, 10.72, 18.51], [0.38, 2.57, 18.39], [2.63, 4.02, 18.5], [-7.37, 6.77, 18.46], [-2.14, 2.7, 7.24], [2.72, 5.4, 7.13], [0.32, 6.78, 7.18], [-4.74, 4.01, 7.18], [4.33, 5.4, 9.43], [-0.69, 2.7, 9.49], [-3.24, 4.05, 9.45], [1.81, 6.74, 9.45], [-4.32, 2.7, 11.73], [0.73, 5.4, 11.73], [-1.79, 1.35, 11.73], [-1.79, 4.05, 11.73], [2.17, 5.4, 14.02], [-2.88, 2.7, 14.02], [-0.35, 4.05, 14.02], [-0.35, 1.35, 14.02], [-1.44, 2.69, 16.36], [3.58, 5.42, 16.28], [1.09, 6.77, 16.43], [-3.95, 4.04, 16.35], [0.02, 5.31, 18.75], [-0.52, 8.08, 19.4], [-2.66, 4.01, 18.75], [2.62, 6.69, 18.74], [-0.37, 8.17, 32.96], [-4.11, 6.59, 32.96], [-4.77, 4.68, 33.19], [-2.24, 7.38, 32.97], [-1.61, 6.03, 31.66], [-4.77, 4.68, 31.01], [-3.52, 6.82, 29.56], [-0.96, 7.94, 29.56], [-1.61, 6.03, 29.58], [-5.4, 6.03, 29.57], [-4.77, 4.68, 28.16], [-1.61, 6.03, 27.51], [-0.36, 8.17, 26.07], [-4.12, 6.6, 26.08], [-4.77, 4.68, 26.07], [-2.24, 7.38, 26.07], [-1.56, 6.05, 24.68], [-4.86, 4.65, 24.01], [-3.58, 6.79, 22.76], [-1.03, 7.91, 22.5], [-1.65, 6.0, 22.67], [-5.47, 6.03, 22.51], [-4.68, 4.7, 21.18], [-1.98, 5.81, 20.67], [-6.69, 5.47, 32.96], [-5.37, 9.29, 32.96], [-6.03, 7.38, 33.19], [-8.56, 4.68, 32.97], [-2.87, 8.73, 31.66], [-6.03, 7.38, 31.01], [-4.79, 9.52, 29.56], [-7.27, 5.24, 29.56], [-2.87, 8.73, 29.58], [-6.66, 8.73, 29.57], [-6.03, 7.38, 28.16], [-2.87, 8.73, 27.51], [-6.68, 5.47, 26.07], [-5.38, 9.29, 26.08], [-6.03, 7.38, 26.07], [-8.56, 4.69, 26.07], [-2.86, 8.74, 24.66], [-6.09, 7.38, 23.98], [-4.83, 9.53, 22.63], [-7.32, 5.2, 22.61], [-2.92, 8.7, 22.6], [-6.71, 8.74, 22.43], [-6.06, 7.37, 21.04], [-3.34, 8.39, 20.61], [2.16, 2.77, 32.96], [-1.58, 1.2, 32.96], [2.81, 4.68, 33.19], [0.29, 1.98, 32.97], [-9.19, 6.03, 31.66], [2.82, 4.68, 31.01], [-1.0, 1.43, 29.56], [1.57, 2.54, 29.56], [-9.19, 6.03, 29.58], [2.18, 6.03, 29.57], [2.82, 4.68, 28.16], [-9.19, 6.03, 27.51], [2.17, 2.77, 26.07], [-1.59, 1.2, 26.08], [2.82, 4.68, 26.07], [0.29, 1.99, 26.07], [-9.17, 6.04, 24.67], [2.76, 4.66, 23.97], [-1.02, 1.39, 22.71], [1.52, 2.56, 22.57], [-9.22, 6.02, 22.63], [2.11, 6.03, 22.5], [2.89, 4.83, 21.06], [-8.86, 6.14, 20.59], [0.89, 5.47, 32.96], [-2.85, 3.89, 32.96], [-3.5, 1.98, 33.19], [-0.98, 4.68, 32.97], [-0.34, 3.33, 31.66], [-3.5, 1.98, 31.01], [-2.26, 4.12, 29.56], [0.31, 5.24, 29.56], [-0.34, 3.33, 29.58], [-4.14, 3.33, 29.57], [-3.5, 1.99, 28.16], [-0.34, 3.34, 27.51], [0.91, 5.47, 26.07], [-2.86, 3.9, 26.08], [-3.5, 1.99, 26.07], [-0.98, 4.69, 26.07], [-0.31, 3.35, 24.67], [-3.59, 1.93, 24.0], [-2.3, 4.08, 22.8], [0.24, 5.2, 22.49], [-0.39, 3.31, 22.6], [-4.19, 3.31, 22.58], [-3.51, 2.05, 21.13], [-0.84, 3.06, 20.59]], "relaxed_positions_A": [[-2.14, 8.1, 7.24], [-2.33, 5.4, 7.13], [-4.74, 6.78, 7.18], [-4.74, 9.41, 7.18], [-0.73, 5.4, 9.43], [-0.69, 8.09, 9.49], [-3.24, 9.44, 9.45], [-3.25, 6.74, 9.45], [-4.32, 8.09, 11.73], [-4.32, 5.4, 11.73], [-1.79, 6.75, 11.73], [-6.85, 4.05, 11.73], [-2.88, 5.4, 14.02], [-2.88, 8.09, 14.02], [-5.41, 4.05, 14.02], [-0.35, 6.75, 14.02], [-1.4, 8.1, 16.3], [-1.37, 5.39, 16.32], [-3.97, 6.74, 16.23], [-3.96, 9.42, 16.23], [-5.07, 5.42, 18.57], [-4.97, 8.07, 18.52], [-7.61, 4.2, 18.41], [-2.56, 6.74, 18.37], [-7.2, 8.1, 7.24], [-7.39, 5.4, 7.13], [0.32, 1.39, 7.18], [0.32, 4.01, 7.18], [-5.78, 5.4, 9.43], [-5.75, 8.09, 9.49], [1.81, 4.05, 9.45], [-8.3, 6.74, 9.45], [0.73, 2.7, 11.73], [-9.38, 5.4, 11.73], [-6.85, 6.75, 11.73], [3.26, 4.05, 11.73], [-7.93, 5.4, 14.02], [2.17, 2.7, 14.02], [-5.41, 9.44, 14.02], [-5.41, 6.75, 14.02], [-6.48, 8.11, 16.26], [-6.44, 5.39, 16.25], [1.12, 1.28, 16.22], [1.1, 4.07, 16.27], [-5.08, 10.7, 18.57], [0.41, 2.57, 18.39], [2.63, 4.02, 18.49], [-7.35, 6.78, 18.47], [-2.14, 2.7, 7.24], [2.72, 5.4, 7.13], [0.32, 6.78, 7.18], [-4.74, 4.01, 7.18], [4.33, 5.4, 9.43], [-0.69, 2.7, 9.49], [-3.24, 4.05, 9.45], [1.81, 6.74, 9.45], [-4.32, 2.7, 11.73], [0.73, 5.4, 11.73], [-1.79, 1.35, 11.73], [-1.79, 4.05, 11.73], [2.17, 5.4, 14.02], [-2.88, 2.7, 14.02], [-0.35, 4.05, 14.02], [-0.35, 1.35, 14.02], [-1.43, 2.68, 16.4], [3.61, 5.41, 16.29], [1.1, 6.77, 16.44], [-3.93, 4.05, 16.36], [0.02, 5.3, 18.79], [-0.57, 8.06, 19.46], [-2.66, 4.01, 18.79], [2.62, 6.69, 18.77], [-0.39, 8.16, 33.03], [-4.13, 6.59, 33.03], [-4.79, 4.67, 33.26], [-2.27, 7.37, 33.04], [-1.63, 6.02, 31.72], [-4.79, 4.68, 31.08], [-3.55, 6.81, 29.63], [-0.98, 7.93, 29.63], [-1.63, 6.02, 29.65], [-5.42, 6.02, 29.63], [-4.79, 4.68, 28.22], [-1.63, 6.03, 27.58], [-0.38, 8.16, 26.14], [-4.14, 6.59, 26.14], [-4.79, 4.68, 26.14], [-2.26, 7.38, 26.14], [-1.58, 6.04, 24.74], [-4.86, 4.64, 24.07], [-3.58, 6.78, 22.82], [-1.03, 7.91, 22.57], [-1.65, 6.0, 22.71], [-5.47, 6.03, 22.59], [-4.68, 4.72, 21.24], [-1.93, 5.82, 20.72], [-6.71, 5.46, 33.03], [-5.4, 9.28, 33.03], [-6.06, 7.37, 33.26], [-8.58, 4.67, 33.04], [-2.9, 8.72, 31.72], [-6.05, 7.37, 31.08], [-4.81, 9.51, 29.63], [-7.3, 5.23, 29.63], [-2.9, 8.72, 29.65], [-6.69, 8.72, 29.63], [-6.05, 7.37, 28.22], [-2.89, 8.72, 27.58], [-6.7, 5.46, 26.14], [-5.41, 9.29, 26.14], [-6.05, 7.38, 26.14], [-8.58, 4.68, 26.14], [-2.88, 8.73, 24.72], [-6.09, 7.38, 24.06], [-4.83, 9.53, 22.67], [-7.32, 5.2, 22.68], [-2.93, 8.7, 22.65], [-6.7, 8.73, 22.49], [-6.04, 7.35, 21.13], [-3.3, 8.43, 20.66], [2.13, 2.76, 33.03], [-1.61, 1.19, 33.03], [2.79, 4.67, 33.26], [0.26, 1.98, 33.04], [-9.21, 6.02, 31.72], [2.79, 4.68, 31.08], [-1.02, 1.42, 29.63], [1.55, 2.54, 29.63], [-9.21, 6.02, 29.65], [2.16, 6.02, 29.63], [2.79, 4.68, 28.22], [-9.21, 6.03, 27.58], [2.14, 2.77, 26.14], [-1.62, 1.19, 26.14], [2.79, 4.68, 26.14], [0.26, 1.98, 26.14], [-9.2, 6.03, 24.71], [2.75, 4.67, 24.03], [-1.02, 1.39, 22.69], [1.53, 2.55, 22.65], [-9.21, 6.02, 22.66], [2.11, 6.03, 22.53], [2.84, 4.77, 21.09], [-8.83, 6.18, 20.64], [0.87, 5.46, 33.03], [-2.87, 3.89, 33.03], [-3.53, 1.98, 33.26], [-1.0, 4.67, 33.04], [-0.37, 3.33, 31.72], [-3.53, 1.98, 31.08], [-2.28, 4.12, 29.63], [0.28, 5.23, 29.63], [-0.37, 3.33, 29.65], [-4.16, 3.33, 29.63], [-3.53, 1.98, 28.22], [-0.37, 3.33, 27.58], [0.88, 5.46, 26.14], [-2.88, 3.89, 26.14], [-3.53, 1.98, 26.14], [-1.0, 4.68, 26.14], [-0.34, 3.34, 24.72], [-3.58, 1.93, 24.05], [-2.31, 4.1, 22.82], [0.24, 5.19, 22.54], [-0.39, 3.31, 22.65], [-4.19, 3.31, 22.62], [-3.52, 2.04, 21.17], [-0.76, 3.12, 20.61]], "largest_force_eV_per_A": 0.035}, "run_times": ["structure search with the learned potential PET-MAD and D3 (168 atoms): 300 s on 16 vCPUs (AMD EPYC).", "r²SCAN+rVV10 relaxation of a slab in our DFT code, 7 runs (72 to 168 atoms): 45 to 622 s each on 16 vCPUs (AMD EPYC, Intel Xeon).", "r²SCAN+rVV10 single point of a slab in our DFT code, 3 runs (168 atoms): 216 to 271 s each on 60 vCPUs (AMD EPYC).", "r²SCAN+rVV10 single point of a slab in our DFT code, 4 runs (72 to 96 atoms): 52 to 215 s each on 16 vCPUs (AMD EPYC, Intel Xeon)."]}